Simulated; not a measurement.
{"formula": "RbNa3Tl2I6", "space_group": "C2/m", "property": "electric field gradients and quadrupole couplings", "method": {"name": "r²SCAN+rVV10", "program": "dft", "known_error": "In our tests on 74 crystals, 83 quadrupole couplings of various elements lay typically 10% from the measured ones, and within 25% four times in five, though small ones can be far off."}, "notes": ["The gradients are for atoms at rest. Vzz is the tensor's principal value of largest size. A coupling is the size of eQVzz/h, for the isotope's tabulated quadrupole moment Q (Stone, IAEA, INDC(NDS)-0833, 2021). A site's number counts its element's sites in the structure's order.", "Spin–orbit coupling is left out, which can move the gradients at and beside Tl and I. In our tests it moved some heavy elements' by next to nothing, and Bi's in Bi₂Se₃ by over half.", "We haven't compared a gradient at Tl with measurement, so the known error doesn't cover it.", "The remaining notes are on the crystal's structure and ground state.", "Without spin–orbit coupling, the gap in r²SCAN+rVV10 of a halide of Tl or Pb is typically about 10% too narrow.", "With spin–orbit coupling a gap in r²SCAN+rVV10 is usually too narrow, so it needn't be nearer the real one than the gap without."], "structure": {"cell": {"a": 20.973, "b": 4.696, "c": 9.667, "beta": 105.71}, "sites": [["Rb", "2a", 0, 0, 0], ["Na", "2c", 0, 0, 0.5], ["Na", "4i", 0.3334, 0, 0.1675], ["Tl", "4i", 0.3323, 0, 0.6648], ["I", "4i", 0.1616, 0, 0.5973], ["I", "4i", 0.1754, 0, 0.0708], ["I", "4i", 0.4937, 0, 0.2724]], "relaxed_in": "r²SCAN+rVV10", "starting_structure": "a calculated one from the Alexandria database"}, "values": {"sites": {"Rb": {"Vzz_1e21_V_per_m2": -1.89, "asymmetry": 0.27, "isotope": "87Rb", "quadrupole_coupling_size_MHz": 6.09, "highest_NQR_line_MHz": 3.08}, "Na1": {"Vzz_1e21_V_per_m2": 0.187, "asymmetry": 0.79, "isotope": "23Na", "quadrupole_coupling_size_MHz": 0.47, "highest_NQR_line_MHz": 0.258}, "Na2": {"Vzz_1e21_V_per_m2": -0.13, "asymmetry": 0.7, "isotope": "23Na", "quadrupole_coupling_size_MHz": 0.328, "highest_NQR_line_MHz": 0.177}, "Tl": {"Vzz_1e21_V_per_m2": -3.11, "asymmetry": 0.08}, "I1": {"Vzz_1e21_V_per_m2": 3.19, "asymmetry": 0.17, "Vzz_axis": "at 57° to its shortest bond (to Na)", "isotope": "127I", "quadrupole_coupling_size_MHz": 53.1, "highest_NQR_line_MHz": 15.8}, "I2": {"Vzz_1e21_V_per_m2": -4.96, "asymmetry": 0.54, "Vzz_axis": "along its bonds to Na and Rb", "isotope": "127I", "quadrupole_coupling_size_MHz": 82.6, "highest_NQR_line_MHz": 23.6}, "I3": {"Vzz_1e21_V_per_m2": 5.21, "asymmetry": 0.15, "Vzz_axis": "along its bonds to Na and Tl", "isotope": "127I", "quadrupole_coupling_size_MHz": 86.6, "highest_NQR_line_MHz": 25.9}}}, "ground_state": {"method": "r²SCAN+rVV10", "program": "dft", "energy_above_hull_meV_per_atom": 19, "magnetic_order": "none"}, "notes_on_the_results": {"notes": ["By Löwdin's projections, I1's p orbital along the axis of Vzz holds 1.80 electrons, and the two across it 1.83 each on average; I2's p orbital along the axis of Vzz holds 1.90 electrons, and the two across it 1.83 each on average; I3's p orbital along the axis of Vzz holds 1.84 electrons, and the two across it 1.91 each on average. These counts move charge from anions to cations, so they compare only between sites with like neighbours, and to about 0.03 electron. In our tests an imbalance of under 0.2 electron followed the gradient poorly."]}, "run_times": {"this_property": ["r²SCAN+rVV10 single point with electric field gradients (12 atoms, 96 k-points): 14 s on 16 vCPUs (Intel Xeon).", "r²SCAN+rVV10 single point (12 atoms, 96 k-points): 23 s on 16 vCPUs (Intel Xeon).", "Together these used 9.9 vCPU-minutes."]}}